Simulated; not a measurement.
{"step": "Ti(CH2)* → Ti* + CH2*", "face": "γ-TiAl(110)", "about": "Part of a network of reactions for the thermal atomic layer deposition of TiAl on itself. The slab was cut from the crystal at rev-vdW-DF2's lattice (a = 2.808, c = 4.064 Å), and is 8.4 Å thick, with its lowest 57% of atoms held and Al outermost. Its indices are those of the usual four-atom cell, whose a is √2 times that one. In rev-vdW-DF2 it had the lowest surface energy, by only 1 to 3%, of 8 endings of 5 low-index faces that aren't polar, each in its smallest cell, at chemical potentials midway between those of the film's equilibria with its two neighbouring solids. In rev-vdW-DF2's tests of this slab with Cl, CO and an adatom, a finer k-mesh than the energies' moved an energy of adsorption by up to 0.02 eV (1.3%), a wider cell (where the site was the same) by 0.02 eV (1.4%), and more held layers by 0.09 eV (6.0%), where the percentages are of those energies' mean size. The film is taken to be this form of the crystal, though it may grow in another, or be amorphous. The clean slab has no moment in rev-vdW-DF2, but r²SCAN+rVV10 has a magnetic state that is 5 meV an atom lower, which isn't used.", "method": "Plane-wave PAW DFT in our DFT code. rev-vdW-DF2 made the structures and vibrations, from starts that learned potentials proposed, and r²SCAN+rVV10, optB88-vdW and RPBE are single points on those structures. optB88-vdW is close kin to rev-vdW-DF2, so their agreement shows little, and RPBE has no dispersion, so it binds large fragments too weakly. A star marks what is adsorbed. Each fragment is alone in its cell on a clean face, where a film that grows is crowded and rough. Energies are electronic, with no zero-point energy unless they say so. The slab is Al48Ti36, with its lowest 48 atoms held, in a cell of 1.37 nm² by 22.5 Å, with a dipole correction. Its k-mesh is 2×2 shifted for structures and 3×3 for energies, which are extrapolated from a Gaussian smearing of 0.2 eV. Each energy had a search for lower electronic states. rev-vdW-DF2's also tested for a magnet, and the other methods have spin only where it found one. Wavenumbers are with the slab held still, so by the reduced mass the stretch of a bond to one of its atoms is too low, by up to about half where that atom is much the lighter. Reactants and products are each at their lowest found, and apart, from runs that aren't among those timed here. Atoms count as bonded within 1.22 times the sum of their covalent radii plus 0.1 Å, and hollows of different stacking aren't told apart.", "search": "The learned potential PET-MAD began 18 scans and 40 guesses with the bonds half made, and refined the lowest, which it also tried at 24 other places. Another learned potential climbed from 32 copies of the lowest tops. DFT tried 2 of the lowest paths, and a lower one may exist. Moves between sites and conformers are taken to be faster than the step. One calculator jumped between all these structures, which is the likely cause of any warning on its trajectory's energy.", "known_errors": ["Against 15 barriers of small molecules on Ru, Rh, Ir and NiAl, derived from measurements (three are those of functionals that match molecular beams, one of them RPBE), the mean absolute error was 0.41 eV (46% of the mean size) in rev-vdW-DF2, 0.50 (55%) in r²SCAN+rVV10, 0.35 (39%) in optB88-vdW and 0.16 (18%) in RPBE. On average rev-vdW-DF2 put the 7 from the gas 0.56 eV (77%) too low, the 5 splittings on the surface 0.29 eV (31%) too low and the 3 recombinations 0.28 eV (22%) too high. In rev-vdW-DF2, 29 differences between them of over 0.2 eV (0.87 on average) were 58% off, and 86% had the right sign. So rev-vdW-DF2 missed our pass mark (0.2 eV and 25%, with differences under 50% off and 85% right in sign). RPBE met it. Trends between faces are barely tested. No measured case had a halogen, a precursor or a large ligand, or was on Mo or a silicide.", "In all 26 whole reactions that were checked against tabulated enthalpies (of metal halides, carbonyls and RuO₄), all four methods put the way from the gaseous precursor to the film too far uphill, by a mean 1.6 to 1.9 eV a molecule (47% to 57% of the mean size). Their spread doesn't show this error, and how it's shared among the steps is unknown.", "A random 162 steps were searched again on PET-MAD alone, about three times as hard and from another seed. In rev-vdW-DF2 its top was over 0.1 eV lower (about 14% of a typical barrier) in 24, and that much higher in 11. Only 10 of the lower ones were converged saddles that lead to the products, and those were at most 0.5 eV lower.", "As a test of the program alone, VASP made r²SCAN+rVV10 single points on the same structures for 1099 steps of smaller fragments without spin. Its barriers differed from our DFT code's by a mean 0.004 eV (0.6% of their mean size), and by at most 0.03."], "outcome": "The top is a saddle that was converged on DFT's forces, with a negative curvature along its mode. DFT relaxations from its two sides gave the structures before and after it. Those could stop at 0.05 eV/Å, so either may be a shelf and no true minimum.", "top_above_the_reactants_eV": {"rev-vdW-DF2": 0.97, "r²SCAN+rVV10": 1.04, "optB88-vdW": 0.91, "RPBE": 0.92, "range": "0.13 eV, 14% of their mean size (0.13 eV without RPBE)"}, "reaction_energy_eV": {"rev-vdW-DF2": 0.33, "r²SCAN+rVV10": 0.37, "optB88-vdW": 0.34, "RPBE": 0.38, "range": "0.05 eV, 14% of their mean size (0.04 eV without RPBE)", "signs": "agree"}, "rates": {"about": "By transition-state theory, at kT/h over the highest in free energy of the top and the two sides, with no tunnelling, diffusion or count of equivalent paths. Where two fragments meet, a constant is per site, and is to be multiplied by both coverages. The adsorbate's atoms vibrate harmonically on a rigid slab, with imaginary modes and those under 50 cm⁻¹ raised to that, which understates the entropy of what is loosely bound.", "°C": [200, 300, 400], "forward": {"rev-vdW-DF2_zero_point_change_to_the_top_eV": -0.02, "rev-vdW-DF2_prefactor_over_the_top_at_300_°C_per_s": "8.5e+12", "log10_rate_constant_per_s": {"rev-vdW-DF2": [2.7, 4.5, 5.8], "r²SCAN+rVV10": [2.1, 4.0, 5.4], "optB88-vdW": [3.4, 5.1, 6.3], "RPBE": [3.3, 5.0, 6.2], "range": [1.3, 1.1, 0.9], "range_without_RPBE": [1.3, 1.1, 0.9]}}, "backward": {"rev-vdW-DF2_zero_point_change_to_the_top_eV": 0.0, "rev-vdW-DF2_prefactor_over_the_top_at_300_°C_per_s": "6.2e+12", "log10_rate_constant_per_s": {"rev-vdW-DF2": [5.9, 7.1, 8.0], "r²SCAN+rVV10": [5.7, 6.9, 7.8], "optB88-vdW": [6.7, 7.8, 8.6], "RPBE": [7.0, 8.1, 8.8], "range": [1.3, 1.2, 1.0], "range_without_RPBE": [1.0, 0.9, 0.8]}}}, "in_rev-vdW-DF2": {"apart": {"Ti(CH2)*": "Ti to 4 Al and 1 Ti; C to 2 Al", "Ti*": "Ti to 4 Al and 1 Ti", "CH2*": "C to 2 Al and 2 Ti; H to 1 Ti"}, "along_the_path": {"before": {"eV_against_the_top_on_the_structures_mesh": -0.59, "parting_Ti1–C2_Å": 2.28, "bonded": "Ti to 4 Al and 2 Ti; C to 2 Al and 1 Ti"}, "top": {"eV_against_the_top_on_the_structures_mesh": 0.0, "parting_Ti1–C2_Å": 4.0, "bonded": "Ti to 4 Al and 2 Ti; C to 2 Al"}, "after": {"eV_against_the_top_on_the_structures_mesh": 0.0, "parting_Ti1–C2_Å": 4.08, "bonded": "Ti to 4 Al and 2 Ti; C to 2 Al and 1 Ti"}}, "at_the_top": {"bonds_to_the_slab_Å": {"Ti1–Ti(s)": [2.43, 3.38], "Ti1–Al(s)": [2.67, 2.74, 2.76, 2.8], "C2–Al(s)": [1.99, 2.0]}, "own_bonds_Å": {"C2–H3": 1.1, "C2–H4": 1.11}, "bader_charge_e": -0.95, "bader_charges_e": {"Ti1": 0.47, "C2": -1.46, "H3": 0.02, "H4": 0.01}, "work_function_eV": {"clean": 4.29, "with_it": 3.95}, "d_band_centre_of_the_bonded_atoms_when_clean_eV": 1.13, "moment_of_the_cell_μB": 0.54, "largest_move_of_a_slab_atom_Å": 0.25, "wavenumbers_cm-1": "122 125 188 199 375 466 470 565 757 1270 2890 3013", "structure_Å": "Ti1 0.00 0.00 1.03; C2 2.57 -3.07 1.12; H3 3.47 -3.07 1.75; H4 1.69 -3.10 1.79; Ti(s) 0.07 2.49 -1.25; Ti(s) 0.02 -0.25 -1.39; Al(s) -2.05 -1.62 0.03; Al(s) 2.15 -1.43 0.06; Al(s) -2.17 1.18 0.00; Al(s) 2.24 1.22 0.03; Al(s) 2.05 -4.68 0.07"}}, "doubts": ["Some of these results are doubtful; see the notes after them."], "notes_on_the_results": {"doubts": ["Ti* has a moment, but r²SCAN+rVV10 would make the whole slab a magnet. So that method ran without spin, and its energy includes rev-vdW-DF2's change with spin, of -0.03 eV.", "On a rigid slab the saddle has no imaginary mode, so its lowest one is left out of the rates.", "The top has a moment, but r²SCAN+rVV10 would make the whole slab a magnet. So that method ran without spin, and its energy includes rev-vdW-DF2's change with spin, of -0.03 eV."]}, "run_times": ["a search for a fragment's poses with the learned potential PET-MAD (88 atoms): 389 s on 16 vCPUs (Intel Xeon).", "a search for a step's saddles with the learned potential PET-MAD (88 atoms): 1,332 s on 16 vCPUs (Intel Xeon).", "rev-vdW-DF2 search for a saddle and its ends in our DFT code, with the learned potential PET-MAD choosing the steps (88 atoms): 997 s on 16 vCPUs (AMD EPYC).", "rev-vdW-DF2 relaxation of a slab in our DFT code (84 atoms): 24 s on 16 vCPUs (AMD EPYC).", "rev-vdW-DF2 single point on a slab in our DFT code, with a search for lower electronic states, 4 runs (84 to 88 atoms): 16 to 288 s each on 16 vCPUs (AMD EPYC, Intel Xeon).", "r²SCAN+rVV10 single point on a slab in our DFT code, with a search for lower electronic states, 2 runs (84 to 88 atoms): 80 to 128 s each on 16 vCPUs (AMD EPYC).", "optB88-vdW single point on a slab in our DFT code, with a search for lower electronic states, 2 runs (84 to 88 atoms): 35 to 280 s each on 16 vCPUs (AMD EPYC).", "RPBE single point on a slab in our DFT code, with a search for lower electronic states, 2 runs (84 to 88 atoms): 23 to 289 s each on 16 vCPUs (AMD EPYC).", "searches for saddles and their ends with a learned potential, and not DFT (88 atoms): 20 s on one shared H100.", "rev-vdW-DF2 force constants of an adsorbate by finite differences in our DFT code (88 atoms): 476 s on 16 vCPUs (AMD EPYC)."]}